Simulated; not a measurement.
{"formula": "MnSiON", "space_group": "Pca2_1", "property": "electronic permittivity and Born charges", "method": {"name": "HSE06 perturbation theory, with the ions held, on the structure from r²SCAN, in its magnetic order", "program": "dft", "known_error": "In our tests of HSE06 on 15 magnetic insulators, beside four in which it gave no value or didn't finish, the electronic permittivity was typically 6% from the measured one, and no crystal's mean error was much over 10%, except in two compounds of Eu, whose values were 20 and 51% too high."}, "notes": ["HSE06, or a U, can also open a gap in a crystal that is really a metal, and an insulator's response then doesn't apply to it.", "The indices and the reflectance, at normal incidence, hold well below the gap and above the vibrations, and the polarisability is by Clausius and Mossotti's relation. A single permittivity is a mean over directions, and the single index and the reflectance follow from the mean electronic permittivity. The principal indices are listed lowest first, and the birefringence is their spread.", "Tensors have x along a and y in the plane of a and b, and a Born tensor is that of the atom at its site's listed position, with a row for each direction of the field.", "The structure's stability wasn't tested in HSE06.", "The remaining notes are on the crystal's structure and ground state.", "r²SCAN can give a metal moments that are too large, or that the real one lacks, and can choose the wrong order."], "caution": "Some of these results are doubtful; see the notes after them.", "values": {"electronic_permittivity": 24.8, "refractive_index": 4.98, "principal_refractive_indices": [3.434, 4.547, 6.478], "birefringence": 3.045, "reflectance_below_the_gap": 0.443, "electronic_polarisability_Å3_per_formula_unit": 9.5, "electronic_permittivity_tensor": [[20.7, 0, 0], [0, 11.8, 0], [0, 0, 42.0]], "born_charges_e": [{"site": "Mn", "mean": 1.98, "tensor": [[1.53, -0.24, 0.01], [0.92, 2.46, -0.02], [0.18, -0.07, 1.93]]}, {"site": "Si", "mean": 3.51, "tensor": [[3.45, 0.92, -0.56], [2.37, 3.63, -0.54], [-0.13, -0.43, 3.44]]}, {"site": "O", "mean": -2.73, "tensor": [[-2.51, -2.06, -0.97], [-2.13, -3.68, -1.04], [-0.39, -0.33, -2.01]]}, {"site": "N", "mean": -2.75, "tensor": [[-2.47, 1.14, -0.21], [-1.13, -2.41, -0.01], [0.43, -0.36, -3.36]]}]}, "structure": {"cell": {"a": 6.37, "b": 6.754, "c": 4.165}, "sites": [["Mn", "4a", 0.109, 0.1138, 0], ["Si", "4a", 0.0922, 0.6476, 0.0721], ["O", "4a", 0.0731, 0.4306, 0.876], ["N", "4a", 0.0645, 0.1445, 0.4826]], "relaxed_in": "r²SCAN", "starting_structure": "a calculated one from the Open Quantum Materials Database"}, "ground_state": {"method": "r²SCAN", "program": "dft", "energy_above_hull_meV_per_atom": 548, "magnetic_order": "antiferromagnetic"}, "notes_on_the_results": {"notes": ["Those differ slightly, which adds to the error of any difference between the runs, and can by itself fail a check.", "For one entry of the Born tensor of the site O, r²SCAN+U, on its own structure, gives 0.18 e and HSE06 gives −2.06 e. So large a difference is rare in our runs, and either calculation's Born charges may be far off, as may any figure that rests on them.", "The field's first k-mesh was too coarse, so HSE06's response is from a finer one.", "The crystal has no gap in r²SCAN, and a separate run found one of 0.24 eV in HSE06.", "Where the gap without exact exchange is narrow or closed, as it is here, HSE06's electronic permittivity can be far off.", "The remaining notes are on the crystal's structure and ground state.", "Started from a learned potential's guess instead, DFT relaxes the crystal into another form, with space group Pca2_1 and 13.12 Å³ per atom, which is 50 meV per atom lower, and which the energy above the hull doesn't count.", "The ground state's bands, in r²SCAN, touch or overlap only slightly, and that functional can close a real gap."]}, "run_times": {"this_property": ["HSE06 single point (32 atoms, 24 k-points, spin-polarised): 61 s on 16 vCPUs (AMD EPYC).", "HSE06 DFPT permittivity and Born charges with their ground state (32 atoms, 24 k-points, spin-polarised): 64 min on 32 vCPUs (AMD EPYC).", "PBEsol+U single point, 2 runs (32 atoms, 24 k-points, spin-polarised): 19 to 21 s each on 4 vCPUs (AMD EPYC).", "PBEsol+U single point (32 atoms, 252 k-points, spin-polarised): 36 s on 16 vCPUs (AMD EPYC).", "PBEsol+U search for the lowest filling of the orbitals (32 atoms, 8 k-points, spin-polarised, light settings): 12 s on 4 vCPUs (AMD EPYC).", "PBEsol+U single point with band energies, 2 runs (32 atoms, 252 k-points, spin-polarised): 42 s (bands at 17 k-points) and 91 s (bands at 140 k-points) on 16 vCPUs (AMD EPYC).", "HSE06 DFPT permittivity and Born charges with their ground state (32 atoms, 120 k-points, further k-points of its own for the field's response, spin-polarised): 2.1 h on 32 vCPUs (AMD EPYC).", "Together these used 104 vCPU-hours."]}}